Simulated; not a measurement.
{"formula": "SrAl2Ge2O8", "space_group": "P-3", "property": "band gap under pressure", "method": {"name": "r²SCAN, from cells of slightly less and more volume with the shape and atoms relaxed, at 0 K", "program": "dft", "known_error": "In our tests of r²SCAN on nine mostly stiff crystals without moments, the gap's dE/d ln V was on average 1.0 eV from the measured one and its dE/dP 7 meV per GPa, though a soft crystal's error per GPa can be many times that."}, "notes": ["The remaining notes are on the crystal's structure and ground state.", "The gap in r²SCAN is typically 20 to 30% too narrow, by our tests."], "values": {"gap_slope_with_pressure_meV_per_GPa": 41.1, "gap_slope_with_log_volume_eV": -3.72, "least_direct_gap_slope_with_log_volume_eV": -3.72, "hydrostatic_bulk_modulus_GPa": 90.5}, "structure": {"cell": {"a": 5.314, "c": 7.766}, "sites": [["Sr", "1a", 0, 0, 0], ["Al", "2d", "1/3", "2/3", 0.2815], ["Ge", "2d", "1/3", "2/3", 0.7194], ["O", "2d", "1/3", "2/3", 0.5006], ["O", "6g", -0.0007, 0.392, 0.1964]], "relaxed_in": "r²SCAN", "starting_structure": "a calculated one, made by putting other elements into a structure from the Materials Project or the Crystallography Open Database and relaxing it with the learned potential PET-OMat"}, "ground_state": {"method": "r²SCAN", "program": "dft", "energy_above_hull_meV_per_atom": 12, "band_gap_eV": 4.56, "magnetic_order": "none"}, "notes_on_the_results": {"notes": ["With 2% less and more volume (steps of 0.02 in ln V), and the shape and atoms relaxed, the pressure changes by +1.92 and −1.70 GPa, which is a bulk modulus of 90.5 GPa. Each 1% of volume changes a by 0.27% and c by 0.47%.", "The r²SCAN gap changes by +76 meV when squeezed and by −73 meV when stretched, so dE/d ln V is −3.72 eV and dE/dP is 41.1 meV per GPa.", "The least direct gap changes by +76 meV when squeezed and by −73 meV when stretched, so its dE/d ln V is −3.72 eV and its dE/dP is 41.2 meV per GPa."]}, "run_times": {"this_property": ["r²SCAN relaxation in a fixed cell, 5 runs (13 atoms, 192 k-points): from 8 s (2 steps) to 17 s (5 steps) on 16 vCPUs, summing to 60 s.", "r²SCAN single point with band energies, 3 runs (13 atoms, 48 k-points, bands at 49 k-points): 13 s each on 4 vCPUs (AMD EPYC), summing to 39 s.", "Together these used 19 vCPU-minutes."]}}